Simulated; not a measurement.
{"formula": "Ag2GaCrF8", "space_group": "Cmmm", "property": "magnetic ground state among collinear orders", "method": {"name": "r²SCAN+U (U = 1 eV on Cr)", "program": "dft", "known_error": "On oxides and halides with a U in our tests, it told rightly whether a magnet has a net moment or is an antiferromagnet in 158 of 184, missed measured ordered moments by 0.3 μB on average, and gave an order to 10 of 11 that really have none. Its competing phases and elements may have used any of our builds. Put on one zero, their energies agreed within 0.13 meV per atom in nine of ten, but about one magnetic run in fifty ended in another state."}, "notes": ["The moments are spins alone, and a site's is that within a sphere whose radius is about 0.4 of its atom's shortest bond.", "In our tests on five chlorides and bromides, the gap in r²SCAN with a U was up to 1.5 eV too narrow. We have tested no fluoride, whose gap may be several eV too narrow."], "caution": "Some of these results are doubtful; see the notes after them.", "structure": {"cell": {"a": 7.411, "b": 7.565, "c": 6.04}, "sites": [["Ag", "4k", 0, 0, 0.2482], ["Ga", "2b", 0.5, 0, 0], ["Cr", "2c", 0.5, 0, 0.5], ["F", "4g", 0.2543, 0, 0], ["F", "4h", 0.247, 0, 0.5], ["F", "8n", 0, 0.3353, 0.2504]], "relaxed_in": "r²SCAN+U (U = 1 eV on Cr)", "starting_structure": "a calculated one from the Alexandria database"}, "values": {"magnetic_order": "ferromagnetic", "kind_of_order_is_decided_in_this_method": false, "net_moment_μB_per_formula_unit": 3.0, "magnetisation_T": 0.21, "site_moments_μB": {"Cr": 2.38}, "list_of_orders": [{"order": "spins opposed in half of the Cr–Cr pairs at 5.29 Å and all at 6.04 Å", "energy_meV_per_magnetic_atom": -0.2}, {"order": "spins opposed in none of the Cr–Cr pairs at 5.29 Å and all at 6.04 Å", "energy_meV_per_magnetic_atom": -0.1}, {"order": "spins opposed in half of the Cr–Cr pairs at 5.29 Å and none at 6.04 Å", "energy_meV_per_magnetic_atom": 0.0}, {"order": "parallel spins", "energy_meV_per_magnetic_atom": 0}, {"order": "spins opposed in all of the Cr–Cr pairs at 5.29 Å and all at 6.04 Å", "energy_meV_per_magnetic_atom": 0.1}]}, "ground_state": {"method": "r²SCAN+U", "program": "dft", "energy_above_hull_meV_per_atom": 64}, "notes_on_the_results": {"notes": ["By their coarse meshes of k-points, the list's energies can be several meV off.", "The lowest orders that were compared lie within 1 meV per magnetic atom of each other, so in this method the crystal would order only below about 10 K, if at all, unless other pairs of spins couple more strongly.", "The magnetic order is undecided, since the lowest states are too close to rank with confidence. One of them has opposed spins and no net moment, and the values are for another.", "No state is clearly lower than this one, of those found from seven collinear starts. The list's distances and energies, per Cr, are from rougher runs with fewer k-points, on the structure relaxed from parallel spins. With the full k-points, and relaxed only where that promised a gain, the best other state lies 0.2 meV per Cr lower. That is so slight that parallel spins are shown by convention. The gap depends on the order: in r²SCAN+U and on the same k-points, another state, with opposed spins and no net moment, has a gap that is 0.11 eV wider. The list leaves out further states, from +0.3 up."]}}